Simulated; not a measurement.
{"formula": "K3CdNi2F9", "space_group": "P-3m1", "property": "Bader charges", "method": {"name": "r²SCAN+U (U = 2.4 eV on Ni), with Bader's analysis of the density", "program": "our DFT code", "known_error": "In our tests on over 100 crystals, our DFT code's and VASP's mean charges of an element differed by 0.01 e in the median, and by about 0.3 e at most, in perchlorates, where our DFT code's match a calculation with all the electrons."}, "notes": ["A Bader charge is not an oxidation state: in a salt it's usually smaller, and in an alloy it also counts how the atoms share the space.", "Our own script averages the atoms' charges, and gives any maximum of the density on a bond between two like atoms of a non-metal or metalloid to those atoms.", "The remaining notes are on the crystal's structure and ground state.", "In our tests on five chlorides and bromides, the gap in r²SCAN with a U was up to 1.5 eV too narrow. We have tested no fluoride, whose gap may be several eV too narrow.", "r²SCAN+U can choose the wrong magnetic order, or give one to a crystal that really has none."], "structure": {"cell": {"a": 5.828, "c": 7.197}, "sites": [["K", "1a", 0, 0, 0], ["K", "2d", "1/3", "2/3", 0.3237], ["Cd", "1b", 0, 0, 0.5], ["Ni", "2d", "1/3", "2/3", 0.8436], ["F", "3e", 0.5, 0, 0], ["F", "6i", 0.1742, 0.8258, 0.6811]], "relaxed_in": "r²SCAN+U (U = 2.4 eV on Ni)", "starting_structure": "a calculated one from the Alexandria database"}, "values": {"mean_charges_e": {"K": 0.9, "Cd": 1.5, "Ni": 1.49, "F": -0.8}, "mean_basin_volumes_Å3": {"K": 18.5, "Cd": 13.3, "Ni": 8.6, "F": 14.0}}, "ground_state": {"method": "r²SCAN+U", "program": "our DFT code", "energy_above_hull_meV_per_atom": 11, "magnetic_order": "antiferromagnetic"}, "run_times": {"this_property": ["Our DFT code, r²SCAN+U single point with Bader charges (15 atoms, 243 k-points, spin-polarised): 26 s on 16 vCPUs (Intel Xeon)."]}}